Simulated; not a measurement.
{"formula": "Ti4Cr4Si7", "space_group": "I4/mmm", "property": "Bader charges", "method": {"name": "r²SCAN, with Bader's analysis of the density", "program": "our DFT code", "known_error": "In our tests on over 100 crystals, our DFT code's and VASP's mean charges of an element differed by 0.01 e in the median, and by about 0.3 e at most, in perchlorates, where our DFT code's match a calculation with all the electrons."}, "notes": ["Sites are numbered by element in the order of the structure's list, and are given only where an element's atoms differ by 0.05 e or more.", "A Bader charge is not an oxidation state: in a salt it's usually smaller, and in an alloy it also counts how the atoms share the space.", "Our own script averages the atoms' charges, and gives any maximum of the density on a bond between two like atoms of a non-metal or metalloid to those atoms.", "Electrons between the atoms, as in an electride, count as an atom's unless the density has a maximum there.", "The remaining notes are on the crystal's structure and ground state.", "r²SCAN puts the magnetic metals Cr, Fe and Co too low in energy beside many of their compounds, so one that has been made can seem unstable, most of all where that element is among its competing phases.", "r²SCAN can give a metal moments that are too large, or that the real one lacks, and can choose the wrong order."], "values": {"mean_charges_e": {"Ti": 1.33, "Cr": 0.36, "Si": -0.96}, "charges_of_unlike_sites_e": {"Si1": -1.32, "Si2": -1.25, "Si3": -0.38, "Si4": -1.09}, "mean_basin_volumes_Å3": {"Ti": 10.5, "Cr": 10.9, "Si": 17.3}}, "structure": {"cell": {"a": 12.949, "c": 4.937}, "sites": [["Ti", "8h", 0.3669, 0.3669, 0], ["Ti", "8i", 0.1892, 0, 0], ["Cr", "16k", 0.1509, 0.6509, 0.25], ["Si", "4e", 0, 0, 0.2502], ["Si", "8h", 0.1982, 0.1982, 0], ["Si", "8i", 0.4081, 0, 0], ["Si", "8j", 0.2185, 0.5, 0]], "relaxed_in": "r²SCAN", "starting_structure": "a guess, made by putting other elements into a known structure and scaling its cell"}, "ground_state": {"method": "r²SCAN", "program": "our DFT code", "energy_above_hull_meV_per_atom": 82, "magnetic_order": "antiferromagnetic"}, "run_times": {"this_property": ["Our DFT code, r²SCAN single point with Bader charges (60 atoms, 108 k-points, spin-polarised): 3.6 min on 16 vCPUs (Intel Xeon)."]}}